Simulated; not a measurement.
{"formula": "YSc2S2", "space_group": "R-3m", "property": "plasma frequency and Fermi velocity", "method": {"name": "r²SCAN", "program": "The DFT code and BoltzTraP2 26.3.1", "known_error": "In our tests on 28 metals, its plasma frequencies missed the measured ones by 13% in the median and were mostly too high, most of all in the magnets Fe and FeSn, at 1.7 and 2.6 times the measured."}, "notes": ["BoltzTraP2 interpolated the bands from 595 irreducible k-points. The sums over the Fermi surface are at 300 K, without spin–orbit coupling. The plasma frequency is Drude's, unscreened. All electrons are taken to have one mean free path λ, which isn't calculated. Correlations that make electrons heavier are left out.", "These are the figures of the magnetic order that is given, and can change much with that order."], "caution": "The crystal's structure or ground state is in some doubt; see the notes after the results.", "structure": {"cell": {"a": 3.683, "c": 26.965}, "sites": [["Y", "3a", 0, 0, 0], ["Sc", "6c", 0, 0, 0.2145], ["S", "6c", 0, 0, 0.3967]], "relaxed_in": "r²SCAN", "starting_structure": "a calculated one from the Alexandria database"}, "values": {"plasma_frequency_eV": 2.6, "rms_fermi_velocity_1e5_m_per_s": 2.56, "resistivity_times_mean_free_path_1e-16_ohm_m2": 22.9, "lowest_plasma_frequency_eV": 2.52, "highest_plasma_frequency_eV": 2.74, "resistivity_times_mean_free_path_along_best_axis_1e-16_ohm_m2": 21.9, "resistivity_times_mean_free_path_along_worst_axis_1e-16_ohm_m2": 25.2, "spin_polarisation_of_current_percent": 20}, "ground_state": {"method": "r²SCAN", "program": "dft", "energy_above_hull_meV_per_atom": 38, "magnetic_order": "ferromagnetic", "kind_of_order_is_decided_in_this_method": false}, "notes_on_the_results": {"notes": ["The plasma frequency is 2.52 eV in the ab plane and 2.74 along c, with a root mean square of 2.60.", "The resistivity times λ is 21.9 × 10⁻¹⁶ Ω m² in the ab plane and 25.2 along c, with a harmonic mean of 22.9.", "The mean plasma frequency is 2.01 eV for the majority spin and 1.64 eV for the minority spin, which add in squares. In these sums the two spins have 0.20 and 0.63 states per eV and atom, with root-mean-square velocities of 4.04 and 1.86 × 10⁵ m/s. With one relaxation time, the current's spin polarisation is 20%, in favour of the majority spin.", "The remaining notes are on the crystal's structure and ground state.", "The magnetic order is undecided, since the lowest states are too close to rank with confidence. DFT often gives a metal weak moments that the real one lacks, so this one's may not be real."]}, "run_times": {"this_property": ["r²SCAN single point with band energies, 5 runs (5 atoms, 1,024 k-points, spin-polarised): from 12 s (bands at 88 k-points) to 14 s (bands at 320 k-points) on 16 vCPUs (AMD EPYC), summing to 67 s.", "BoltzTraP2, band interpolation and Boltzmann transport, 3 runs (5 atoms, 7 bands): from 5 s (88 irreducible k-points) to 6 s (595 irreducible k-points) on 4 vCPUs (AMD EPYC), summing to 16 s.", "Together these used 19 vCPU-minutes."]}}